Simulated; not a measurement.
{"formula": "BaAg2GaTe4", "space_group": "I-42m", "property": "orbital make-up of the electronic states", "method": {"name": "r²SCAN+rVV10, with Löwdin's projections of the states", "program": "our DFT code", "known_error": "In our tests on 61 crystals, our DFT code and VASP agreed within 0.05 eV on a centre and 1 point on a share nine times in ten, but another choice of orbitals often changes a share by 10 to 60% of itself, and typically moves a centre by 0.1 eV, or by 0.3 for an early metal's d and 0.7 for a metal's p."}, "notes": ["Our DFT code projects the states on free atoms' orbitals, made orthogonal by Löwdin's method, and our own script averages over energy, so counts and shares are approximate.", "A shell's centre is the mean energy of the middle 80% of its filled states, over all its element's atoms, and its marks are the means around their 10% and 90% points. Its count includes its share of the bonds, so a formally empty shell has one too.", "Energies are from the Fermi level, and states are counted down to −12 eV, or −17 for Ba 5p, Ga 4s, Ga 4p, Te 5s and Te 5p. A shell may have gaps between its marks, so its centre is a mean and needn't be a level. Weight in a distant band can pull a mark far out, and the centre too.", "Densities of states are of both spins, and are converged to about 5%, except beside narrow peaks and in dips. Those at the Fermi level are averaged over about 0.1 eV, so beside a steep edge they take in its tail.", "The rest of the states lies in shells that aren't named, such as most elements' outer s, or in no orbital, as between the atoms. Most metals' empty p shells aren't projected on, so their neighbours' counts and shares take in part of that weight.", "The empty d shell of Ba is projected on for the shares, and not for the counts.", "The d shell of Ba is wide enough to take in part of the neighbours' states, so its weight at the Fermi level can be too high.", "These states are calculated without spin–orbit coupling, which would split Ba 5p and Te 5p."], "values": {"filled_shells": {"Ag 4d": {"electrons_per_atom": 9.8, "centre_eV": -4.16, "lower_mark_eV": -4.8, "upper_mark_eV": -2.9}, "Ba 5p": {"electrons_per_atom": 6.0, "centre_eV": -13.16, "lower_mark_eV": -13.3, "upper_mark_eV": -12.4}, "Ga 4s": {"electrons_per_atom": 1.1, "centre_eV": -7.15, "lower_mark_eV": -11.6, "upper_mark_eV": -4.2}, "Ga 4p": {"electrons_per_atom": 2.0, "centre_eV": null, "lower_mark_eV": null, "upper_mark_eV": -1.6}, "Te 5s": {"electrons_per_atom": 1.8, "centre_eV": -10.9, "lower_mark_eV": -11.8, "upper_mark_eV": -7.6}, "Te 5p": {"electrons_per_atom": 4.7, "centre_eV": -2.26, "lower_mark_eV": -5.0, "upper_mark_eV": -0.6}}, "states_at_the_fermi_level_per_eV_per_atom": 0.42, "mean_states_per_eV_per_atom_in_ranges_from_the_fermi_level": {"−1.5 to 0 eV": 0.62, "−0.3 to 0 eV": 0.4, "0 to 0.3 eV": 0.31, "0 to 1.5 eV": 0.084}, "shares_at_the_fermi_level_percent": {"Te 5p": 73, "Ag 4d": 15, "Ba 5d": 3, "Ga 4p": 2, "Te 5s": 2, "the rest": 5}, "states_at_the_fermi_level_per_eV_per_atom_of_its_element": {"Ag 4d": 0.25, "Ba 5d": 0.1, "Ga 4s": 0.004, "Ga 4p": 0.075, "Te 5s": 0.013, "Te 5p": 0.62}}, "structure": {"cell": {"a": 7.615, "c": 8.569}, "sites": [["Ag", "4d", 0, 0.5, 0.25], ["Ba", "2a", 0, 0, 0], ["Ga", "2b", 0, 0, 0.5], ["Te", "8i", 0.2016, 0.2016, 0.3303]], "relaxed_in": "r²SCAN+rVV10", "starting_structure": "a calculated one from the Alexandria database"}, "ground_state": {"method": "r²SCAN+rVV10", "program": "our DFT code", "energy_above_hull_meV_per_atom": 45, "magnetic_order": "none"}, "notes_on_the_results": {"notes": ["Part of Ga 4p lies far down, among the s bands, which pull its lower mark down to −10.9 eV, and can pull its centre too, which comes out at −5.03 eV, so neither is given as a value.", "Within 1.5 eV of the Fermi level the density of states, per eV and atom and averaged over about 0.1 eV, is highest (0.91) at −1.20 eV. It stays above half of that from −2.88 to −0.33 eV, which reaches beyond those 1.5 eV. Unaveraged, it is under 0.002, as in a gap or a very light band, from about +0.93 to +1.38 eV."]}, "run_times": {"this_property": ["Our DFT code, r²SCAN+rVV10 single point with density of states, 2 runs (8 atoms, 7×7×7 k-mesh, 12×12×12 k-mesh for the density of states): 39 to 40 s each on 16 vCPUs (AMD EPYC).", "Of these, the runs added for the analysis of the shells (methods run: r²SCAN+rVV10) used 10 vCPU-minutes.", "Of these, the runs added for the analysis of the Fermi level (methods run: r²SCAN+rVV10) used 11 vCPU-minutes.", "A calculation may also rest on runs that weren't added for it."]}}